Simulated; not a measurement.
{"material": "amorphous SiO₂/largely crystalline HfO₂ with an oxide layer of Cs", "family": "dipole layers between amorphous silica and largely crystalline hafnia", "design": {"dopant": "Cs", "codopant": null, "share": 50}, "added_cations_1e14_per_cm2": {"Cs": 7.26}, "method": "Learned potentials made this structure. NEP89 quenched the two films, and PET-MAD relaxed them, and then, with every mass set to 25 u, melted the middle of the stack at 5000 K, held it at 3200 K for 4.5 ps, cooled it to 1400 K in 9 ps and then to 100 K, and relaxed it. r²SCAN at 500 eV (PAW, Γ point, dipole correction) then relaxed it for up to 12 steps, towards 0.12 eV/Å. Atoms tagged 0 stayed where the potentials put them, and those tagged 2 moved as one body. The undoped stacks' and crystalline oxides' values were calculated beforehand in the DFT code, with the same PAW files. A threshold shift is the vacuum step of a blank, which is the same stack with a layer of HfO₂, less this stack's.", "check_against_measurements": "This method missed its check: for six elements, differences between mean shifts were 0.32 V off, where 0.25 was allowed and predicting no change gives 0.44. That supports a large change's direction, and not its size. The other quantities are unchecked. No measured shift was compared for Cs.", "limits": "There is no silicon channel, gate metal or fixed charge, and the layer was put at the interface by hand. The potentials have no explicit long-range electrostatics. PET-MAD's energies favour large dipoles more than r²SCAN's do, so it probably exaggerates differences between layers. The slab's free faces can set its gap. The melt's height is fixed by an assumed volume for each oxide, which the added thickness mostly repeats.", "note": "This is one small glass. Its step scatters from glass to glass by 0.6 to 1.2 V, depending on the layer, so only the mean of many is a prediction. A state's shares are as the DFT code divides it among the atoms, and another division would give other shares.", "zero_of_the_shifts": "The blank only adds HfO₂ to HfO₂, which should shift nothing, yet its vacuum step lies 0.26 ± 0.05 V from that of the stack with no layer, for an unknown cause. So the zero of these shifts is unsure by about that much, and those from the blank were mostly more negative than the measured ones.", "threshold_shift_of_all_cells_V": {"mean": -2.41, "standard_error": 0.131, "cells": 118, "mean_from_the_stack_with_no_layer": -2.133}, "r2SCAN": {"vacuum_step_hafnia_less_silica_eV": 0.53, "slab_gap_eV": 3.648, "highest_filled_state_shares": {"O": 0.92, "Si": 0.0, "Hf": 0.05, "Cs": 0.04}, "lowest_empty_state_shares": {"O": 0.69, "Si": 0.3, "Hf": 0.0, "Cs": 0.01}, "threshold_shift_V": -2.206, "largest_force_left_eV_per_angstrom": 0.087, "dopants": {"Cs": {"effective_coordination_number": 6.19, "oxygen_bond_angstrom": 3.072, "share_of_its_oxygens_on_Si": 0.61, "share_of_its_oxygens_on_Hf": 0.39}}, "Si_O_Si_bridges": 46, "oxygens_on_one_Si": 4, "O_O_bonds": 0}, "structure_from_the_learned_potentials": {"cell_angstrom": [10.5, 10.5, 31.0], "elements": "O O O O Si O O Si Si Si O O Si O O O O Si Si O O O O O Si Si O Si O O O O O Si Si Si O Si Si Si Si O O O O O O Si O O O O O O O O O O Si Si Si O O Si O O Si O O O Si O O O Hf O O Hf O O O Hf O O Hf O Hf Hf O O O O Hf Hf Hf O O O Hf Hf O O O O O O O Hf Hf Hf Hf O O Hf Hf O O O O Hf O O Hf Hf O Hf O Hf O O O Hf O O O O O O Hf O O O O O Cs Cs Cs Cs Cs Cs O O Cs Cs O O", "tags": "010010111110011101101110100110101000000001110010011010100001000001101110212112121222212221121112211222222211111112221111121121121212121222221211111111111111", "positions_angstrom": [[6.782, 2.084, 7.699], [8.589, 8.645, 10.999], [2.41, 1.189, 8.496], [6.141, 0.869, 5.459], [1.922, 5.181, 12.448], [6.708, 7.78, 6.728], [5.486, 7.707, 12.185], [10.296, 0.855, 11.702], [0.172, 5.222, 10.029], [5.972, 8.971, 13.181], [4.182, 3.629, 10.181], [4.824, 8.987, 5.58], [7.979, 6.825, 7.146], [5.127, 2.338, 12.182], [4.65, 6.222, 10.004], [1.572, 5.484, 10.838], [10.348, 5.186, 8.381], [2.404, 0.379, 9.92], [8.464, 7.329, 10.095], [9.706, 1.882, 8.102], [1.245, 0.75, 10.969], [7.591, 8.909, 13.415], [9.696, 6.4, 10.502], [5.014, 4.557, 7.896], [5.183, 0.939, 11.332], [10.426, 5.354, 6.766], [1.465, 5.712, 6.314], [9.88, 3.677, 12.401], [2.187, 9.327, 9.497], [2.702, 5.34, 8.592], [10.147, 3.846, 10.738], [10.083, 3.88, 6.209], [8.433, 3.932, 12.912], [9.359, 0.531, 8.936], [7.016, 2.098, 6.086], [4.957, 0.007, 6.188], [5.346, 5.989, 5.638], [6.513, 0.741, 8.556], [1.21, 9.049, 8.22], [5.143, 7.518, 6.247], [9.977, 2.309, 6.555], [7.107, 6.526, 10.514], [9.897, 10.125, 12.638], [10.347, 2.118, 12.67], [9.336, 6.486, 6.27], [7.905, 10.429, 8.575], [3.734, 0.533, 10.782], [2.366, 6.455, 7.465], [0.948, 1.643, 6.22], [5.806, 10.332, 12.253], [6.098, 1.183, 10.027], [7.331, 5.355, 7.335], [2.624, 6.312, 13.238], [8.602, 1.874, 5.746], [5.436, 5.006, 12.092], [1.222, 7.476, 8.01], [6.362, 3.542, 5.686], [3.753, 7.246, 7.111], [2.174, 0.802, 6.9], [5.668, 6.426, 11.262], [5.979, 4.816, 6.616], [10.334, 9.829, 8.495], [5.356, 10.391, 7.785], [4.13, 4.898, 9.213], [1.809, 9.721, 6.872], [0.568, 4.546, 13.122], [4.417, 3.752, 11.806], [3.577, 0.885, 6.08], [9.259, 0.996, 10.467], [2.976, 3.857, 12.471], [9.025, 8.7, 12.631], [8.545, 7.534, 8.466], [7.668, 5.567, 23.714], [9.381, 4.222, 21.818], [2.416, 6.686, 24.011], [5.69, 1.703, 17.973], [0.438, 1.82, 19.871], [9.418, 1.434, 24.012], [0.893, 6.713, 19.807], [7.666, 8.093, 23.522], [10.468, 2.882, 16.711], [4.166, 4.102, 25.111], [4.158, 2.846, 23.528], [5.916, 8.058, 25.474], [2.416, 1.437, 24.012], [7.896, 6.715, 19.383], [5.918, 6.684, 24.006], [4.165, 9.351, 25.109], [2.419, 5.252, 25.541], [5.825, 6.834, 21.741], [2.031, 1.116, 18.104], [0.663, 8.092, 23.524], [9.318, 5.652, 20.324], [4.578, 3.394, 17.798], [6.097, 5.83, 19.771], [5.919, 5.25, 25.534], [0.664, 2.843, 23.53], [2.674, 9.361, 21.157], [5.728, 0.924, 19.773], [5.917, 1.435, 24.01], [9.417, 2.807, 25.482], [2.414, 8.059, 25.48], [5.916, 10.499, 25.537], [2.417, 0.001, 25.538], [4.166, 0.32, 23.718], [7.666, 2.842, 23.526], [7.432, 4.429, 20.356], [2.587, 5.572, 19.976], [7.809, 2.778, 21.425], [0.458, 3.046, 21.453], [1.928, 0.455, 20.016], [0.426, 9.578, 20.076], [4.578, 4.432, 20.396], [0.666, 9.348, 25.109], [7.667, 9.347, 25.107], [9.417, 10.497, 25.539], [5.375, 9.544, 20.271], [2.209, 4.17, 21.389], [5.705, 5.006, 17.983], [1.057, 2.931, 18.217], [9.694, 6.965, 21.8], [7.667, 0.318, 23.72], [3.886, 2.948, 21.482], [4.318, 8.131, 21.282], [9.416, 8.056, 25.477], [0.939, 8.085, 21.289], [4.117, 6.917, 19.642], [7.668, 4.101, 25.107], [5.825, 1.958, 21.752], [9.416, 5.25, 25.536], [0.149, 4.27, 19.573], [0.667, 4.099, 25.113], [2.219, 1.627, 21.861], [5.915, 2.81, 25.478], [3.848, 1.693, 19.93], [0.667, 0.316, 23.719], [0.669, 5.565, 23.72], [2.415, 2.81, 25.484], [9.418, 6.684, 24.007], [4.158, 8.095, 23.524], [9.428, 1.652, 21.97], [4.166, 5.569, 23.719], [2.68, 4.244, 18.362], [2.568, 6.847, 21.821], [9.228, 0.258, 17.72], [6.759, 1.984, 14.809], [7.492, 3.718, 10.007], [9.305, 5.684, 15.294], [8.139, 9.27, 21.087], [2.219, 8.894, 13.125], [9.901, 7.587, 13.262], [7.628, 1.462, 19.943], [2.13, 1.958, 14.78], [4.577, 6.296, 15.368], [5.08, 9.034, 14.45], [4.322, 3.365, 15.968]]}, "structure_after_r2SCAN": {"cell_angstrom": [10.5, 10.5, 31.0], "elements": "O O O O Si O O Si Si Si O O Si O O O O Si Si O O O O O Si Si O Si O O O O O Si Si Si O Si Si Si Si O O O O O O Si O O O O O O O O O O Si Si Si O O Si O O Si O O O Si O O O Hf O O Hf O O O Hf O O Hf O Hf Hf O O O O Hf Hf Hf O O O Hf Hf O O O O O O O Hf Hf Hf Hf O O Hf Hf O O O O Hf O O Hf Hf O Hf O Hf O O O Hf O O O O O O Hf O O O O O Cs Cs Cs Cs Cs Cs O O Cs Cs O O", "tags": "010010111110011101101110100110101000000001110010011010100001000001101110212112121222212221121112211222222211111112221111121121121212121222221211111111111111", "positions_angstrom": [[6.782, 2.084, 7.699], [8.641, 8.64, 10.982], [2.41, 1.189, 8.496], [6.141, 0.869, 5.459], [1.948, 5.236, 12.426], [6.708, 7.78, 6.728], [5.439, 7.734, 12.177], [10.306, 0.863, 11.713], [0.184, 5.215, 10.028], [5.957, 9.008, 13.136], [4.2, 3.632, 10.178], [4.824, 8.987, 5.58], [7.979, 6.825, 7.146], [5.117, 2.344, 12.184], [4.625, 6.232, 10.001], [1.57, 5.558, 10.819], [10.348, 5.186, 8.381], [2.412, 0.367, 9.919], [8.458, 7.319, 10.098], [9.706, 1.882, 8.102], [1.24, 0.692, 10.964], [7.566, 8.874, 13.379], [9.628, 6.319, 10.505], [5.014, 4.557, 7.896], [5.189, 0.964, 11.311], [10.426, 5.354, 6.766], [1.465, 5.712, 6.314], [9.968, 3.675, 12.383], [2.213, 9.319, 9.476], [2.702, 5.34, 8.592], [10.243, 3.804, 10.712], [10.083, 3.88, 6.209], [8.492, 3.901, 12.82], [9.359, 0.531, 8.936], [7.016, 2.098, 6.086], [4.957, 0.007, 6.188], [5.346, 5.989, 5.638], [6.513, 0.741, 8.556], [1.21, 9.049, 8.22], [5.143, 7.518, 6.247], [9.977, 2.309, 6.555], [7.069, 6.577, 10.5], [9.829, 10.166, 12.659], [10.448, 2.124, 12.679], [9.336, 6.486, 6.27], [7.905, 10.429, 8.575], [3.736, 0.536, 10.789], [2.366, 6.455, 7.465], [0.948, 1.643, 6.22], [5.889, 10.337, 12.149], [6.082, 1.24, 9.999], [7.331, 5.355, 7.335], [2.689, 6.362, 13.184], [8.602, 1.874, 5.746], [5.466, 5.017, 12.068], [1.222, 7.476, 8.01], [6.362, 3.542, 5.686], [3.753, 7.246, 7.111], [2.174, 0.802, 6.9], [5.64, 6.451, 11.26], [5.979, 4.816, 6.616], [10.334, 9.829, 8.495], [5.356, 10.391, 7.785], [4.13, 4.898, 9.213], [1.809, 9.721, 6.872], [0.592, 4.618, 13.084], [4.434, 3.777, 11.806], [3.577, 0.885, 6.08], [9.273, 1.012, 10.467], [2.98, 3.896, 12.432], [9.018, 8.704, 12.629], [8.545, 7.534, 8.466], [8.561, 5.918, 23.336], [10.257, 4.571, 21.445], [3.309, 7.037, 23.633], [6.594, 1.969, 17.579], [1.325, 2.197, 19.507], [10.311, 1.785, 23.634], [1.819, 7.119, 19.394], [8.559, 8.444, 23.144], [11.281, 3.243, 16.404], [5.059, 4.453, 24.733], [5.051, 3.196, 23.15], [6.809, 8.409, 25.096], [3.309, 1.788, 23.634], [8.763, 7.036, 18.952], [6.811, 7.035, 23.628], [5.058, 9.702, 24.731], [3.312, 5.603, 25.163], [6.713, 7.18, 21.338], [2.887, 1.481, 17.722], [1.556, 8.443, 23.147], [10.169, 5.991, 19.953], [5.41, 3.636, 17.52], [6.963, 6.156, 19.362], [6.812, 5.601, 25.156], [1.557, 3.194, 23.152], [3.561, 9.704, 20.733], [6.608, 1.263, 19.411], [6.81, 1.786, 23.633], [10.31, 3.158, 25.104], [3.307, 8.41, 25.102], [6.809, 10.85, 25.159], [3.31, 0.352, 25.16], [5.059, 0.671, 23.341], [8.559, 3.193, 23.149], [8.307, 4.778, 19.993], [3.46, 5.934, 19.629], [8.694, 3.115, 21.053], [1.344, 3.414, 21.095], [2.796, 0.812, 19.641], [1.283, 9.968, 19.727], [5.461, 4.793, 20.031], [1.559, 9.699, 24.731], [8.56, 9.698, 24.73], [10.31, 10.848, 25.161], [6.246, 9.894, 19.907], [3.101, 4.522, 21.038], [6.567, 5.257, 17.595], [1.919, 3.313, 17.866], [10.581, 7.313, 21.398], [8.56, 0.669, 23.342], [4.775, 3.308, 21.11], [5.2, 8.464, 20.9], [10.309, 8.407, 25.099], [1.824, 8.446, 20.898], [5.0, 7.264, 19.243], [8.561, 4.452, 24.729], [6.7, 2.303, 21.366], [10.308, 5.601, 25.158], [1.057, 4.668, 19.223], [1.56, 4.45, 24.736], [3.134, 1.965, 21.462], [6.808, 3.161, 25.101], [4.753, 2.148, 19.465], [1.56, 0.667, 23.341], [1.562, 5.916, 23.342], [3.308, 3.16, 25.106], [10.311, 7.035, 23.629], [5.051, 8.446, 23.147], [10.32, 2.006, 21.589], [5.058, 5.92, 23.342], [3.545, 4.622, 18.013], [3.456, 7.202, 21.442], [10.077, 0.605, 17.381], [7.141, 1.828, 14.607], [7.541, 3.749, 10.048], [9.313, 5.622, 15.405], [9.006, 9.603, 20.71], [2.151, 8.907, 13.181], [9.918, 7.614, 13.264], [8.505, 1.804, 19.569], [2.858, 1.824, 14.711], [4.482, 6.533, 15.509], [5.045, 9.197, 14.381], [4.965, 3.524, 15.722]]}, "run_times": ["melt and quench of 2 cells with the learned potential PET-MAD, 64 runs (156 atoms): 2,062 to 5,764 s each on 4 vCPUs (AMD EPYC, Intel Xeon).", "r²SCAN relaxation, 125 runs (156 atoms): 145 to 1,074 s each on 16 vCPUs (AMD EPYC, Intel Xeon).", "HSE06 single point, 4 runs (156 atoms): 440 to 993 s each on 16 vCPUs (AMD EPYC, Intel Xeon)."]}